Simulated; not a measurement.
{"formula": "Ca3In2Ge3O12", "space_group": "Ia-3d", "property": "spin–orbit splittings at the band edges", "method": {"name": "r²SCAN with spin–orbit coupling", "program": "dft", "known_error": "In our tests on 11 semiconductors with no atom heavier than tellurium, r²SCAN's split-off energies were typically 5% under the measured ones (in Carrier and Wei, arXiv:cond-mat/0403409), while its gaps are usually too narrow, and its spin splittings have had only one test against measurement (Sakano et al., arXiv:1205.3005)."}, "notes": ["The bands, and so the gap, were made self-consistent with spin–orbit coupling, with no atom moved.", "The crystal has an inversion, which with time reversal keeps every level twofold, so no band's spins are split.", "The remaining notes are on the crystal's structure and ground state.", "The gap in r²SCAN is typically 20 to 30% too narrow, by our tests."], "values": {"r²SCAN_gap_without_the_coupling_eV": 3.53, "r²SCAN_gap_with_the_coupling_eV": 3.53, "valence_top_at": "Γ", "conduction_bottom_at": "Γ", "valence_spin_splitting_meV": 0, "valence_spin_splitting_coefficient_α_eV_Å": 0, "conduction_spin_splitting_meV": 0, "conduction_spin_splitting_coefficient_α_eV_Å": 0}, "structure": {"cell": {"a": 12.602}, "sites": [["Ca", "24c", 0.125, 0, 0.25], ["In", "16a", 0, 0, 0], ["Ge", "24d", 0.375, 0, 0.25], ["O", "96h", 0.0349, 0.0552, 0.6578]], "relaxed_in": "r²SCAN", "starting_structure": "a calculated one from the Materials Project"}, "ground_state": {"method": "r²SCAN", "program": "dft", "energy_above_hull_meV_per_atom": 0, "magnetic_order": "none"}, "notes_on_the_results": {"notes": ["Without the coupling, the valence edge at Γ is a threefold level. With it, the second pair of levels there lies 2.9 meV lower than the first, and the third 2.9 meV lower. The closest fit to one threefold level has a split-off energy of 2.9 meV. That doesn't count as a value, since without the coupling another level lies only 51 meV beyond it, and may be among those pairs.", "Without the coupling, the conduction edge isn't a threefold level that lies clear of the other bands, so it gets no split-off energy."]}, "run_times": {"this_property": ["r²SCAN+SOC single point with band energies (80 atoms, 3×3×3 k-mesh, with a search for the band edges over many further k-points): 77 s on 16 vCPUs (AMD EPYC)."]}}